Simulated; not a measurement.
{"formula": "AuInS2", "space_group": "Ibam", "property": "large polarons", "method": {"name": "r²SCAN+rVV10, by Fröhlich's model and Feynman's solution of it, from the band masses, the Born charges and the vibrations at Γ, with the response to a field in r²SCAN", "program": "dft", "known_error": "In our tests on six simple semiconductors and halides, the electrons' coupling lay within 20% of the value that follows from measurements in five (listed by Devreese, arXiv:cond-mat/0004497) and was half of it in CuCl (whose measured phonon we took from memory), and holes, edges of d or f bands and compounds of Pb, Bi or Po weren't tested."}, "notes": ["Spin–orbit coupling is left out. Where an edge is made of the levels of Au or In, other than s levels, it can change that carrier's mass severalfold, and the other values change with the mass.", "Masses are in electron masses, at the polar phonons' energy from each band edge, and α is the Fröhlich coupling. The model leaves out short-range forces, which can trap a carrier whatever its α.", "Here k is in the reciprocal vectors of the cell that is given.", "The remaining notes are on the crystal's structure and ground state.", "The gap in r²SCAN+rVV10 is typically 20 to 30% too narrow, by our tests."], "structure": {"cell": {"a": 6.471, "b": 8.847, "c": 6.653}, "sites": [["Au", "4c", 0, 0, 0], ["In", "4b", 0.5, 0, 0.25], ["S", "8j", 0.2056, 0.351, 0]], "relaxed_in": "r²SCAN+rVV10", "starting_structure": "a calculated one from the Alexandria database"}, "values": {"electron_frohlich_coupling": 0.512, "electron_polaron_binding_meV": 15, "electron_polaron_mass_m_e": 0.4, "hole_frohlich_coupling": 0.634, "hole_polaron_binding_meV": 18, "hole_polaron_mass_m_e": 0.56, "mean_longitudinal_polar_phonon_meV": 28}, "ground_state": {"method": "r²SCAN+rVV10", "program": "dft", "energy_above_hull_meV_per_atom": 29, "magnetic_order": "none"}, "notes_on_the_results": {"notes": ["ε∞ is 6.46 and ε₀ is 8.53, and 1/ε∞ − 1/ε₀, as a mean over directions, is 0.0371. The longitudinal polar modes that screen most lie between 10 and 41 meV. One mean stands for them only roughly.", "Electrons, at a point near k = (0, 0.19, 0): the conductivity mass is 0.37, and α uses ⟨√m⟩² = 0.37. Summed over the polar modes, α is 0.51, and with a mean phonon of 28 meV the length √(ħ/2mω) is 19.1 Å. The polaron is bound by 14.7 meV, and its mass is 0.40. Another valley at the zone-boundary point k = (0, 1, 0), 0.15 eV further from the gap, is left out.", "Holes, at the zone-boundary point k = (0, 1, 0): the conductivity mass is 0.50, and α uses ⟨√m⟩² = 0.56. Summed over the polar modes, α is 0.63, and with a mean phonon of 28 meV the length √(ħ/2mω) is 15.6 Å. The polaron is bound by 17.9 meV, and its mass is 0.56. With the band's anisotropy, the coupling is taken to add to the polaron's mass as α = 0.73 would in a round band. By direction and band, the masses run from about 0.28 to 1.4 or more, so one mass stands for them only roughly.", "The remaining notes are on the crystal's structure and ground state.", "The crystal lies 29 meV per atom above another structure of this formula, one from OQMD in space group R-3m."]}, "run_times": {"this_property": ["r²SCAN+rVV10 finite-difference Γ-point phonons with their ground state (8 atoms, 72 k-points): 28 s on 16 vCPUs (Intel Xeon).", "r²SCAN DFPT permittivity and Born charges with their ground state (8 atoms, 72 k-points, further k-points of its own for the field's response): 25 s on 16 vCPUs (Intel Xeon).", "r²SCAN+rVV10 single point with band energies (8 atoms, 48 k-points, bands at 99 k-points): 10 s on 16 vCPUs (Intel Xeon).", "r²SCAN+rVV10 single point with band energies, 4 runs (8 atoms, 48 k-points): from 9 s (bands at 1 k-point) to 20 s (bands at 56 k-points) on 4 vCPUs (Intel Xeon), summing to 50 s.", "Together these used 20 vCPU-minutes."]}}